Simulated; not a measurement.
{"formula": "CoTe2O5", "space_group": "Pnma", "property": "Bader charges", "method": {"name": "r²SCAN+U (U = 2.3 eV on Co), with Bader's analysis of the density", "program": "our DFT code", "known_error": "In our tests on over 100 crystals, our DFT code's and VASP's mean charges of an element differed by 0.01 e in the median, and by about 0.3 e at most, in perchlorates, where our DFT code's match a calculation with all the electrons."}, "notes": ["Sites are numbered by element in the order of the structure's list, and are given only where an element's atoms differ by 0.05 e or more.", "A Bader charge is not an oxidation state: in a salt it's usually smaller, and in an alloy it also counts how the atoms share the space.", "Our own script averages the atoms' charges, and gives any maximum of the density on a bond between two like atoms of a non-metal or metalloid to those atoms.", "The values leave out spin–orbit coupling.", "The remaining notes are on the crystal's structure and ground state.", "In our tests on oxides, the gap in r²SCAN with a U missed measured ones by 0.5 eV on average, and was about as often too wide as too narrow.", "r²SCAN+U can choose the wrong magnetic order, or give one to a crystal that really has none."], "structure": {"cell": {"a": 8.949, "b": 12.222, "c": 8.626}, "sites": [["Co", "8d", 0.012, 0.1206, 0.0172], ["Te", "4c", 0.1034, 0.25, 0.7024], ["Te", "4c", 0.3282, 0.25, 0.1833], ["Te", "8d", 0.1496, 0.5131, 0.3394], ["O", "4c", 0.1179, 0.25, 0.1605], ["O", "4c", 0.4723, 0.25, 0.6261], ["O", "8d", 0.0142, 0.6325, 0.3985], ["O", "8d", 0.1197, 0.5113, 0.1234], ["O", "8d", 0.16, 0.6308, 0.8224], ["O", "8d", 0.1865, 0.1081, 0.8513]], "relaxed_in": "r²SCAN+U (U = 2.3 eV on Co)", "starting_structure": "a calculated one from the Materials Project"}, "values": {"mean_charges_e": {"Co": 1.45, "Te": 2.4, "O": -1.25}, "charges_of_unlike_sites_e": {"Te1": 2.47, "Te2": 2.33, "Te3": 2.4}, "mean_basin_volumes_Å3": {"Co": 9.3, "Te": 18.5, "O": 14.3}}, "ground_state": {"method": "r²SCAN+U", "program": "our DFT code", "energy_above_hull_meV_per_atom": 14, "magnetic_order": "antiferromagnetic"}, "run_times": {"this_property": ["Our DFT code, r²SCAN+U single point with Bader charges (64 atoms, 54 k-points, spin-polarised): 3.5 min on 16 vCPUs (AMD EPYC)."]}}